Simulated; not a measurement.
{"material": "amorphous SiO₂/largely crystalline HfO₂ with an oxide layer of Nb", "family": "dipole layers between amorphous silica and largely crystalline hafnia", "design": {"dopant": "Nb", "codopant": null, "share": 50}, "added_cations_1e14_per_cm2": {"Nb": 7.26}, "method": "Learned potentials made this structure. NEP89 quenched the two films, and PET-MAD relaxed them, and then, with every mass set to 25 u, melted the middle of the stack at 5000 K, held it at 3200 K for 4.5 ps, cooled it to 1400 K in 9 ps and then to 100 K, and relaxed it. r²SCAN at 500 eV (PAW, Γ point, dipole correction) then relaxed it for up to 12 steps, towards 0.12 eV/Å. Atoms tagged 0 stayed where the potentials put them, and those tagged 2 moved as one body. The undoped stacks' and crystalline oxides' values were calculated beforehand in the DFT code, with the same PAW files. A threshold shift is the vacuum step of a blank, which is the same stack with a layer of HfO₂, less this stack's.", "check_against_measurements": "This method missed its check: for six elements, differences between mean shifts were 0.32 V off, where 0.25 was allowed and predicting no change gives 0.44. That supports a large change's direction, and not its size. The other quantities are unchecked. No measured shift was compared for Nb.", "limits": "There is no silicon channel, gate metal or fixed charge, and the layer was put at the interface by hand. The potentials have no explicit long-range electrostatics. PET-MAD's energies favour large dipoles more than r²SCAN's do, so it probably exaggerates differences between layers. The slab's free faces can set its gap. The melt's height is fixed by an assumed volume for each oxide, which the added thickness mostly repeats.", "note": "This is one small glass. Its step scatters from glass to glass by 0.6 to 1.2 V, depending on the layer, so only the mean of many is a prediction. A state's shares are as the DFT code divides it among the atoms, and another division would give other shares.", "zero_of_the_shifts": "The blank only adds HfO₂ to HfO₂, which should shift nothing, yet its vacuum step lies 0.26 ± 0.05 V from that of the stack with no layer, for an unknown cause. So the zero of these shifts is unsure by about that much, and those from the blank were mostly more negative than the measured ones. This layer's mean shift is negative from the blank and positive from the stack with no layer, so the calculation doesn't show which way it moves a threshold.", "threshold_shift_of_all_cells_V": {"mean": -0.194, "standard_error": 0.054, "cells": 128, "mean_from_the_stack_with_no_layer": 0.071}, "r2SCAN": {"vacuum_step_hafnia_less_silica_eV": -1.445, "slab_gap_eV": 3.457, "highest_filled_state_shares": {"Si": 0.0, "O": 0.95, "Hf": 0.05, "Nb": 0.0}, "lowest_empty_state_shares": {"Si": 0.0, "O": 0.32, "Hf": 0.05, "Nb": 0.63}, "threshold_shift_V": -0.408, "largest_force_left_eV_per_angstrom": 0.128, "dopants": {"Nb": {"effective_coordination_number": 5.19, "oxygen_bond_angstrom": 1.955, "share_of_its_oxygens_on_Si": 0.15, "share_of_its_oxygens_on_Hf": 0.67}}, "Si_O_Si_bridges": 45, "oxygens_on_one_Si": 6, "O_O_bonds": 0}, "structure_from_the_learned_potentials": {"cell_angstrom": [10.5, 10.5, 30.0], "elements": "Si Si Si O O O O O Si O O O O O O O O O Si O Si O O O Si O O O O O Si O Si O O Si Si O Si Si Si O O O Si O O O Si O O Si O Si Si O O O O O O O O Si O O O Si Si O Si Si Hf O O Hf Hf O Hf O O O O O O Hf O Hf O Hf Hf O O Hf Hf O O O O Hf O O Hf O O O O Hf Hf Hf O Hf O O O O O Hf O O O O O Hf O Hf Hf O Hf O O O Hf O Hf O O O O O Hf O O O Nb Nb Nb O Nb O O Nb Nb O O O O O O O O O O Nb O Nb O O O O O O", "tags": "1010001100100101101101001010101101011000111101100110110100011001010110001221222122211212222212121222111211211122111121211121212211112222212111211111111111111111111111111111", "positions_angstrom": [[4.849, 8.131, 11.54], [5.356, 6.507, 6.016], [5.48, 1.687, 9.365], [4.18, 5.397, 5.855], [1.628, 4.806, 5.783], [1.114, 8.47, 7.95], [4.489, 2.454, 10.419], [5.418, 4.097, 12.651], [8.049, 5.33, 6.227], [6.78, 2.412, 8.68], [3.042, 0.236, 10.635], [6.089, 2.103, 6.164], [2.906, 4.525, 8.079], [2.665, 2.13, 12.446], [0.042, 10.028, 6.151], [8.578, 2.966, 11.553], [5.012, 6.69, 12.296], [6.75, 5.894, 5.422], [3.037, 5.571, 9.328], [0.486, 3.833, 18.529], [1.043, 8.726, 6.357], [5.377, 8.024, 9.997], [2.514, 9.02, 5.798], [9.442, 9.755, 8.484], [0.44, 2.034, 9.525], [4.476, 9.098, 7.702], [3.235, 8.392, 11.589], [7.927, 3.803, 6.736], [1.527, 10.186, 12.684], [8.487, 1.21, 6.933], [9.477, 4.083, 10.768], [1.93, 2.462, 9.94], [0.017, 8.71, 9.107], [0.14, 4.516, 11.846], [3.513, 2.834, 6.142], [3.069, 1.835, 10.885], [9.157, 1.455, 11.881], [0.571, 7.324, 5.697], [4.574, 1.642, 6.515], [4.758, 7.742, 8.536], [5.788, 2.851, 13.664], [10.21, 1.121, 10.667], [6.06, 0.487, 10.276], [5.722, 9.321, 12.24], [0.358, 5.767, 6.136], [10.122, 3.395, 9.459], [0.901, 9.104, 10.402], [5.62, 6.753, 7.598], [9.351, 6.058, 8.662], [1.731, 5.769, 10.295], [8.724, 5.257, 9.965], [4.083, 9.208, 6.121], [4.269, 5.147, 10.327], [1.459, 5.486, 11.878], [9.804, 0.37, 7.355], [9.683, 7.412, 9.459], [4.896, 7.964, 5.396], [0.142, 5.61, 7.757], [4.504, 1.344, 8.12], [7.978, 0.361, 12.01], [2.885, 4.966, 12.492], [0.369, 1.413, 8.06], [4.37, 0.25, 5.697], [4.43, 5.191, 11.965], [9.456, 5.36, 5.401], [1.048, 6.682, 12.92], [3.315, 7.041, 8.702], [2.136, 9.565, 11.331], [6.358, 0.276, 11.862], [8.207, 6.273, 7.548], [3.06, 4.377, 6.456], [7.349, 2.369, 7.144], [9.915, 7.6, 19.183], [9.828, 5.167, 24.547], [6.332, 7.974, 24.603], [8.115, 10.112, 20.54], [1.082, 9.125, 24.172], [9.83, 10.417, 24.548], [8.079, 3.874, 24.176], [4.589, 6.222, 19.069], [1.08, 7.655, 22.781], [1.079, 5.131, 22.589], [2.829, 5.167, 24.543], [4.272, 9.141, 15.346], [4.723, 3.483, 18.662], [2.83, 1.291, 23.073], [3.151, 7.851, 17.213], [8.082, 9.124, 24.176], [6.327, 2.724, 24.604], [6.329, 1.288, 23.078], [1.08, 3.875, 24.171], [8.078, 2.403, 22.79], [6.381, 1.023, 20.963], [2.831, 6.541, 23.073], [9.735, 2.26, 19.21], [4.589, 10.38, 22.59], [8.061, 3.512, 18.907], [2.831, 7.977, 24.598], [4.586, 5.131, 22.591], [4.581, 3.875, 24.174], [1.123, 6.339, 19.018], [9.77, 6.257, 20.869], [1.101, 10.206, 20.429], [8.081, 7.654, 22.787], [9.126, 4.759, 16.283], [6.53, 2.236, 17.102], [8.079, 5.128, 22.593], [4.613, 3.905, 16.579], [4.993, 7.388, 16.093], [2.961, 2.022, 18.883], [4.583, 7.655, 22.785], [9.828, 1.289, 23.076], [2.816, 6.179, 20.933], [9.813, 1.04, 20.939], [6.342, 3.796, 20.662], [8.1, 0.947, 19.008], [8.079, 10.379, 22.594], [4.593, 10.141, 20.528], [6.33, 5.165, 24.55], [2.825, 8.997, 20.69], [6.391, 6.28, 20.95], [4.154, 5.64, 15.887], [1.079, 10.38, 22.589], [6.406, 2.222, 19.241], [9.833, 7.976, 24.599], [2.824, 7.566, 19.239], [4.584, 9.125, 24.174], [1.078, 2.404, 22.782], [1.027, 4.897, 20.397], [1.026, 1.254, 19.042], [7.986, 6.049, 19.034], [9.591, 2.41, 16.867], [6.332, 6.538, 23.077], [4.581, 2.405, 22.784], [9.83, 6.54, 23.075], [6.331, 10.415, 24.552], [2.832, 10.417, 24.542], [4.743, 1.011, 19.048], [2.828, 2.727, 24.597], [9.893, 9.039, 20.689], [4.466, 4.803, 20.417], [2.881, 1.015, 20.848], [9.831, 2.726, 24.601], [9.24, 6.868, 14.712], [0.689, 3.765, 16.554], [7.982, 6.437, 16.352], [8.071, 4.833, 20.427], [6.722, 7.045, 15.088], [0.528, 6.926, 14.75], [1.1, 5.52, 15.875], [2.909, 0.255, 17.58], [2.701, 9.53, 16.273], [6.319, 7.581, 19.474], [7.292, 2.966, 14.412], [9.741, 3.748, 20.719], [10.018, 1.447, 13.25], [1.075, 8.828, 18.855], [5.756, 1.448, 12.824], [4.748, 2.877, 14.902], [6.667, 4.735, 16.575], [2.594, 3.233, 17.097], [1.156, 8.516, 15.424], [2.075, 0.517, 15.102], [1.39, 1.384, 13.672], [9.293, 7.451, 17.222], [7.862, 3.197, 16.233], [4.752, 8.669, 19.085], [7.984, 8.554, 19.193], [6.451, 7.365, 17.478], [0.979, 2.926, 14.904], [6.328, 8.98, 20.904], [2.705, 3.688, 20.22]]}, "structure_after_r2SCAN": {"cell_angstrom": [10.5, 10.5, 30.0], "elements": "Si Si Si O O O O O Si O O O O O O O O O Si O Si O O O Si O O O O O Si O Si O O Si Si O Si Si Si O O O Si O O O Si O O Si O Si Si O O O O O O O O Si O O O Si Si O Si Si Hf O O Hf Hf O Hf O O O O O O Hf O Hf O Hf Hf O O Hf Hf O O O O Hf O O Hf O O O O Hf Hf Hf O Hf O O O O O Hf O O O O O Hf O Hf Hf O Hf O O O Hf O Hf O O O O O Hf O O O Nb Nb Nb O Nb O O Nb Nb O O O O O O O O O O Nb O Nb O O O O O O", "tags": "1010001100100101101101001010101101011000111101100110110100011001010110001221222122211212222212121222111211211122111121211121212211112222212111211111111111111111111111111111", "positions_angstrom": [[4.895, 8.082, 11.502], [5.356, 6.507, 6.016], [5.512, 1.639, 9.337], [4.18, 5.397, 5.855], [1.628, 4.806, 5.783], [1.114, 8.47, 7.95], [4.563, 2.399, 10.416], [5.507, 4.065, 12.453], [8.049, 5.33, 6.227], [6.78, 2.412, 8.68], [3.056, 0.198, 10.536], [6.089, 2.103, 6.164], [2.906, 4.525, 8.079], [2.695, 2.082, 12.349], [0.042, 10.028, 6.151], [8.62, 2.921, 11.479], [5.007, 6.653, 12.272], [6.75, 5.894, 5.422], [3.024, 5.572, 9.321], [0.564, 3.811, 18.132], [1.043, 8.726, 6.357], [5.428, 7.977, 9.971], [2.514, 9.02, 5.798], [9.442, 9.755, 8.484], [0.523, 2.068, 9.495], [4.476, 9.098, 7.702], [3.291, 8.371, 11.531], [7.927, 3.803, 6.736], [1.603, 10.135, 12.636], [8.487, 1.21, 6.933], [9.519, 4.08, 10.755], [2.036, 2.466, 9.833], [0.017, 8.71, 9.107], [0.164, 4.5, 11.851], [3.513, 2.834, 6.142], [3.12, 1.792, 10.808], [9.205, 1.421, 11.812], [0.571, 7.324, 5.697], [4.574, 1.642, 6.515], [4.758, 7.742, 8.536], [5.849, 2.778, 13.398], [10.361, 1.154, 10.678], [6.085, 0.362, 10.139], [5.816, 9.244, 12.181], [0.358, 5.767, 6.136], [10.211, 3.428, 9.45], [0.912, 9.074, 10.398], [5.62, 6.753, 7.598], [9.351, 6.058, 8.662], [1.743, 5.776, 10.319], [8.738, 5.237, 9.956], [4.083, 9.208, 6.121], [4.281, 5.132, 10.268], [1.485, 5.473, 11.912], [9.804, 0.37, 7.355], [9.677, 7.414, 9.453], [4.896, 7.964, 5.396], [0.142, 5.61, 7.757], [4.504, 1.344, 8.12], [8.063, 0.282, 11.824], [2.926, 4.914, 12.458], [0.369, 1.413, 8.06], [4.37, 0.25, 5.697], [4.449, 5.156, 11.893], [9.456, 5.36, 5.401], [1.084, 6.64, 12.987], [3.315, 7.041, 8.702], [2.188, 9.527, 11.267], [6.445, 0.168, 11.71], [8.207, 6.273, 7.548], [3.06, 4.377, 6.456], [7.349, 2.369, 7.144], [9.96, 7.543, 18.626], [9.888, 5.08, 24.034], [6.391, 7.887, 24.089], [8.182, 10.06, 20.01], [1.141, 9.038, 23.658], [9.89, 10.33, 24.035], [8.138, 3.788, 23.663], [4.67, 6.198, 18.562], [1.14, 7.568, 22.268], [1.138, 5.044, 22.076], [2.888, 5.081, 24.029], [4.123, 9.135, 14.919], [4.793, 3.492, 18.26], [2.89, 1.205, 22.559], [3.153, 7.728, 16.744], [8.142, 9.037, 23.662], [6.386, 2.638, 24.09], [6.389, 1.201, 22.564], [1.139, 3.788, 23.657], [8.137, 2.317, 22.276], [6.452, 0.944, 20.462], [2.89, 6.454, 22.559], [9.796, 2.224, 18.744], [4.648, 10.294, 22.077], [8.134, 3.523, 18.377], [2.89, 7.891, 24.085], [4.645, 5.045, 22.078], [4.64, 3.788, 23.66], [1.176, 6.311, 18.57], [9.788, 6.196, 20.337], [1.157, 10.14, 19.896], [8.14, 7.567, 22.273], [9.188, 4.718, 15.752], [6.518, 2.275, 16.678], [8.139, 5.041, 22.079], [4.659, 3.876, 16.191], [4.944, 7.38, 15.568], [3.006, 1.999, 18.445], [4.642, 7.569, 22.271], [9.887, 1.202, 22.562], [2.894, 6.12, 20.428], [9.87, 0.96, 20.431], [6.448, 3.761, 20.202], [8.155, 0.946, 18.521], [8.139, 10.292, 22.08], [4.644, 10.091, 20.004], [6.389, 5.078, 24.036], [2.871, 8.936, 20.176], [6.461, 6.238, 20.415], [4.212, 5.582, 15.436], [1.138, 10.294, 22.075], [6.468, 2.206, 18.791], [9.893, 7.89, 24.085], [2.889, 7.496, 18.761], [4.643, 9.038, 23.66], [1.137, 2.317, 22.268], [1.084, 4.84, 19.918], [1.07, 1.233, 18.56], [8.04, 6.066, 18.491], [9.674, 2.387, 16.472], [6.391, 6.452, 22.563], [4.64, 2.319, 22.27], [9.889, 6.453, 22.561], [6.39, 10.328, 24.038], [2.891, 10.331, 24.028], [4.814, 1.036, 18.605], [2.888, 2.64, 24.083], [9.955, 8.962, 20.145], [4.547, 4.778, 19.929], [2.923, 0.941, 20.359], [9.89, 2.64, 24.087], [9.072, 6.849, 14.189], [0.746, 3.814, 16.149], [7.916, 6.382, 15.778], [8.143, 4.821, 19.904], [6.63, 6.927, 14.548], [0.318, 7.005, 14.728], [1.156, 5.594, 15.707], [3.005, 0.086, 17.364], [2.625, 9.48, 15.99], [6.393, 7.554, 18.929], [7.363, 2.901, 14.09], [9.766, 3.695, 20.261], [9.985, 1.364, 13.229], [1.12, 8.792, 18.28], [5.828, 1.363, 12.612], [4.774, 2.772, 14.59], [6.749, 4.739, 16.148], [2.671, 3.202, 16.71], [0.989, 8.652, 15.171], [1.959, 0.642, 15.082], [1.38, 1.334, 13.527], [9.504, 7.283, 16.593], [7.957, 3.158, 15.877], [4.816, 8.643, 18.56], [8.055, 8.564, 18.593], [6.476, 7.411, 16.905], [1.058, 3.088, 14.497], [6.407, 8.911, 20.364], [2.769, 3.644, 19.788]]}, "run_times": ["melt and quench of 2 cells with the learned potential PET-MAD, 64 runs (172 atoms): 2,460 to 5,323 s each on 4 vCPUs (AMD EPYC, Intel Xeon).", "r²SCAN relaxation, 128 runs (172 atoms): 103 to 619 s each on 16 vCPUs (AMD EPYC, Intel Xeon).", "HSE06 single point, 4 runs (172 atoms): 422 to 573 s each on 16 vCPUs (AMD EPYC)."]}